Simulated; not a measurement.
{"formula": "La3YO6", "space_group": "R-3", "property": "thermal expansion", "method": {"name": "the quasi-harmonic approximation to first order (Grüneisen's relation), by finite displacements in r²SCAN", "program": "The DFT code for the forces and stresses, with our own scripts for the phonons and their sums", "known_error": "In our test of r²SCAN on 31 insulators without moments, mostly simple and all bonded in three dimensions, the mean coefficient near 300 K was typically 9% from the measured one, and nine in ten were within 20%, while the seven whose axes were compared, all uniaxial, were typically 1 × 10⁻⁶/K off along an axis and 4 at worst, which a crystal that expands more may exceed."}, "notes": ["The phonons are frozen waves at one special wavevector, in a supercell of 40 atoms, with the crystal pulled and pushed by up to 0.8%.", "The modes and the stiffness are kept as at 0 K, so above 300 K a real crystal's coefficient usually rises further than these do.", "The full quasi-harmonic approximation, which lets the crystal soften as it swells and here, as a simplification, takes each frequency as a straight line in the strain, tends to overshoot in insulators.", "The middle third of the modes may mix unlike ones, so its mean frequency may be that of none of them.", "The listed modes are at the volume of 0 K, and their Grüneisen parameters are for pressure from all sides. A single mode's is less sure than a group's, above all at a low frequency.", "Left out are defects, melting and other changes of phase, and any anharmonicity beyond the modes' shift with strain.", "A mean coefficient is over the directions, and at one temperature unless a range is named. The bulk moduli are Reuss's bound. Those at 0 and 300 K are the static lattice's at those temperatures' volumes, so they have only the softening that comes from swelling. The modes are grouped by frequency, and their Grüneisen parameters are weighted by heat capacity. Those, the thermal pressures and any compliances are at the volume of 0 K with zero-point motion, and the mean coefficient is the thermal pressure over three times the modulus there.", "Wavevectors q are in the reciprocal axes of the conventional cell.", "The remaining notes are on the crystal's structure and ground state.", "The gap in r²SCAN is typically 20 to 30% too narrow, by our tests."], "caution": "The crystal's structure or ground state is in some doubt; see the notes after the results.", "values": {"mean_linear_expansion_at_300_K_1e-6_per_K": 7.4, "expansion_by_axis_at_300_K_1e-6_per_K": {"a": 7.8, "b": 7.8, "c": 6.4}, "thermal_pressure_by_axis_at_300_K_MPa_per_K": {"a": 2.8, "b": 2.8, "c": 2.5}, "compliances_at_0_K_per_TPa": {"S11 + S12": 6.58, "S13": -4.25, "S33": 12.0}, "mean_linear_expansion_by_temperature_1e-6_per_K": {"100 K": 3.1, "200 K": 6.2, "300 K": 7.4, "400 K": 7.9, "500 K": 8.2, "700 K": 8.4, "1000 K": 8.6, "1300 K": 8.6}, "mean_linear_expansion_from_300_to_1000_K_1e-6_per_K": 8.3, "fully_quasi_harmonic_expansion_at_300_K_1e-6_per_K": 7.6, "mean_gruneisen_parameter_at_300_K": 1.34, "mean_frequency_by_third_of_the_modes_cm-1": {"lowest": 122, "middle": 257, "highest": 422}, "gruneisen_parameter_by_third_of_the_modes": {"lowest": 1.0, "middle": 1.6, "highest": 1.4}, "part_of_mean_expansion_by_third_of_the_modes_1e-6_per_K": {"lowest": 2.1, "middle": 3.1, "highest": 2.2}, "thermal_pressure_at_300_K_MPa_per_K": 2.7, "zero_point_swelling_percent_of_volume": 0.53, "volume_at_300_K_Å3_per_atom": 17.67, "density_at_300_K_g_per_cm3": 5.65, "static_bulk_modulus_GPa": 124, "bulk_modulus_at_0_K_GPa": 122, "bulk_modulus_at_300_K_GPa": 120, "heat_capacity_at_constant_pressure_at_300_K_J_per_K_mol_atoms": 21.5, "specific_heat_at_300_K_J_per_g_K": 0.358, "calculated_wavevectors": [{"at": "q = (1/2, 0, 1/2)", "modes_as_cm-1_and_gruneisen_parameter": [[55, -0.6], [59, -0.7], [64, -0.2], [73, 0.6], [97, 0.9], [103, 0.8], [104, 0.6], [109, 0.8], [116, 1.0], [122, 1.9], [124, 1.4], [127, 1.8], [130, 1.0], [132, 1.4], [144, 1.2], [148, 1.4], [164, 2.3], [174, 1.41], [194, 1.68], [198, 1.86], [203, 2.16], [209, 1.43], [216, 1.34], [218, 1.49], [220, 1.55], [228, 1.17], [236, 1.12], [250, 2.25], [254, 2.05], [264, 1.72], [265, 1.46], [266, 1.3], [269, 2.17], [280, 1.67], [281, 1.79], [284, 1.72], [292, 1.96], [294, 1.35], [297, 1.32], [306, 1.66], [314, 1.51], [317, 1.22], [328, 1.72], [332, 1.24], [345, 1.77], [353, 1.6], [368, 1.27], [374, 1.09], [384, 1.78], [391, 1.75], [394, 1.61], [403, 1.71], [476, 1.07], [480, 1.19], [502, 1.24], [504, 1.24], [523, 1.22], [525, 1.16], [553, 1.29], [569, 1.21]]}]}, "structure": {"cell": {"a": 10.145, "c": 11.787}, "sites": [["La", "18f", 0.0384, 0.2661, 0.2089], ["Y", "3a", 0, 0, 0], ["Y", "3b", 0, 0, 0.5], ["O", "18f", 0.0274, 0.1845, 0.8776], ["O", "18f", 0.0303, 0.2121, 0.4056]], "relaxed_in": "r²SCAN", "starting_structure": "a calculated one from the Alexandria database"}, "ground_state": {"method": "r²SCAN", "program": "dft", "energy_above_hull_meV_per_atom": 4, "magnetic_order": "none"}, "notes_on_the_results": {"notes": ["As a check, another set that samples the zone more coarsely (one special wavevector, in a supercell of 40 atoms) gives a mean coefficient of 7.3 × 10⁻⁶/K and a mean Grüneisen parameter of 1.32, both at 300 K. Along an axis the two sets' coefficients differ by up to 0.5 × 10⁻⁶/K. Both sets were chosen by the learned potentials PET-MAD and PET-OMat, which give 7.8 and 8.8 × 10⁻⁶/K for the mean coefficient at 300 K, on structures that the potentials relaxed and DFT didn't.", "In the coarser set of wavevectors, the Grüneisen parameters of the groups of modes differ by up to 0.11, and their mean frequencies by up to 3%.", "Modes with a negative Grüneisen parameter cancel 2% of what the rest adds to the mean coefficient. In the coarser set that share is 3%.", "In DFT the crystal has no imaginary mode at the wavevectors that were calculated for these numbers, near the volume that zero-point motion gives it. It is stable throughout the zone in the learned potentials PET-MAD and PET-OMat, on structures that the potentials relaxed and DFT didn't.", "A separate calculation of its harmonic spectrum, by frozen waves, found no imaginary mode at its own wavevectors.", "The remaining notes are on the crystal's structure and ground state.", "Learned potentials relaxed some other structures of this formula and put them higher, and DFT didn't calculate them, so one may still be lower."]}, "run_times": {"this_property": ["The learned potential PET-MAD, relaxation, and quasi-harmonic phonons in supercells (20-atom unit cell): 5.8 min on 4 vCPUs (AMD EPYC).", "The learned potential PET-OMat, relaxation, and quasi-harmonic phonons in supercells (20-atom unit cell): 2.5 min on 4 vCPUs (AMD EPYC).", "r²SCAN single point, 28 runs (20 atoms, 81 k-points): 14 to 24 s each on 4 vCPUs (AMD EPYC), summing to 8.8 min.", "r²SCAN single point, 160 runs (40 atoms): from 10 s (16 k-points) to 43 s (3×3×3 k-mesh) on 16 vCPUs (AMD EPYC), summing to 51 min.", "Together these used 15 vCPU-hours."]}}